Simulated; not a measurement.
{"formula": "EuI2", "space_group": "P2_1/c", "property": "band gap", "method": {"name": "HSE06, without phonons or spin–orbit coupling, but for the values that name the coupling", "program": "our DFT code", "known_error": "In our tests on three rock-salt chalcogenides of divalent europium, HSE06's gap was 1 to 1.5 eV narrower than the measured one, and we have no test on its other compounds."}, "notes": ["The least direct gap is taken within one spin.", "With divalent europium this gap depends on the code: VASP's is usually about 0.3 eV narrower than our DFT code's.", "That is with the moments along c, and is only an estimate, since a magnet's band edges may be other states in the two methods.", "Coordinates of k are in the reciprocal axes of the conventional cell.", "The remaining notes are on the crystal's structure and ground state.", "r²SCAN can make the volume of a compound of divalent Eu 5% too small.", "r²SCAN puts europium's filled 4f states too high, so the real gap may be much wider than r²SCAN's.", "r²SCAN+rVV10 can choose the wrong magnetic order, or give one to a crystal that really has none."], "structure": {"cell": {"a": 7.501, "b": 8.219, "c": 7.823, "beta": 97.83}, "sites": [["Eu", "4e", 0.2106, 0.055, 0.3079], ["I", "4e", 0.0816, 0.7266, 0.5033], ["I", "4e", 0.4008, 0.1072, 0.7172]], "relaxed_in": "r²SCAN+rVV10", "starting_structure": "a measured one from the Crystallography Open Database"}, "values": {"band_gap_eV": 3.47, "gap_type": "indirect", "valence_top_at": "Γ", "conduction_bottom_at": "zone-boundary point k = (0.5, 0, 0)", "least_direct_gap_eV": 3.52, "least_direct_gap_at": "zone-boundary point k = (0.5, 0, 0)", "band_gap_with_spin_orbit_eV": 3.18}, "ground_state": {"method": "r²SCAN+rVV10", "program": "our DFT code", "energy_above_hull_meV_per_atom": 0, "band_gap_eV": 1.39, "band_gap_with_spin_orbit_eV": 1.1, "magnetic_order": "ferromagnetic"}, "notes_on_the_results": {"notes": ["Both edges belong to the majority spin.", "The gap with spin–orbit coupling is HSE06's, less the 0.29 eV that the coupling takes from the gap in r²SCAN+rVV10 on this structure."]}, "run_times": {"this_property": ["Our DFT code, HSE06 single point with band energies (12 atoms, 16 k-points, bands at 6 k-points, spin-polarised): 53 s on 16 vCPUs (AMD EPYC)."]}}